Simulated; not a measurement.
{"formula": "Ba(O2)F3", "space_group": "P-1", "property": "phonon spectrum", "method": {"name": "harmonic phonons by finite displacements in r²SCAN+rVV10", "program": "The DFT code for the forces and phonopy 4.13 for the interpolation, with our own scripts for the force constants and sums", "known_error": "In our tests of r²SCAN on magnetic insulators, mostly with a U, the highest optical frequency at Γ, without any longitudinal shift, was typically 1% from the measured one and at worst 35% (17 crystals), and the entropy, which lacks the spins' part, up to 22% too low (4)."}, "notes": ["The force constants are from frozen waves at 8 distinct wavevectors, on a superlattice that is at least 8 Å across.", "The LO–TO splitting is from Born charges and ε∞ found by perturbation theory with PBEsol, on the crystal as relaxed in PBEsol, so the longitudinal modes and the highest frequency are less sure than the rest.", "The optical frequencies at Γ are without the shift of the longitudinal modes.", "The sums over the modes are given whether or not the crystal survives to each temperature, and leave out anharmonicity, thermal expansion and the spins' part.", "An instability between the calculated wavevectors could be missed, as could a weak one to a uniform strain.", "The Debye temperature is that of a Debye spectrum with the same mean frequency, and can lie far from the usual one, which rests on the sound waves.", "The dispersion's lines are in the reciprocal axes of the conventional cell, and run from Γ up to the wave that doubles the primitive cell. A point with * is interpolated, which is least sure for the lowest branches, and can make a real mode imaginary. At ζ = 0 the longitudinal modes have their shift for that direction. On a superlattice under 10 Å across, a low mode with * can be off by half or more, as one was in our test of HfVGe. Here the interpolation may well make the lowest modes too soft.", "Wavevectors q are in the reciprocal axes of the conventional cell.", "The remaining notes are on the crystal's structure and ground state.", "Where the moments lie on non-metals, the gap in r²SCAN+rVV10 can be far narrower than a hybrid functional's.", "r²SCAN+rVV10 can choose the wrong magnetic order, or give one to a crystal that really has none."], "caution": "Some of these results are doubtful; see the notes after them.", "values": {"has_imaginary_modes": null, "highest_frequency_cm-1": 1671, "optical_frequencies_at_gamma_cm-1": [65, 70, 71, 80, 91, 110, 120, 125, 133, 135, 145, 148, 153, 174, 176, 178, 188, 200, 211, 212, 217, 223, 227, 235, 247, 258, 288, 320, 337, 462, 467, 1654, 1660], "highest_longitudinal_frequency_at_gamma_cm-1": 1671, "frequencies_at_zone_boundary_cm-1": {"q = (0, 0, 1/2)": [11, 22, 39, 61, 64, 74, 81, 86, 112, 113, 127, 134, 137, 140, 152, 152, 174, 178, 189, 189, 208, 212, 215, 216, 225, 236, 246, 251, 258, 313, 327, 333, 467, 467, 1655, 1667], "q = (0, 1/2, 0)": [34, 42, 56, 60, 60, 72, 75, 95, 99, 113, 122, 124, 142, 147, 147, 153, 168, 174, 182, 195, 196, 208, 214, 220, 229, 241, 245, 253, 303, 305, 332, 346, 492, 503, 1647, 1665], "q = (0, 1/2, 1/2)": [35, 48, 60, 60, 68, 72, 76, 97, 107, 109, 116, 126, 135, 139, 152, 157, 168, 172, 188, 193, 197, 208, 213, 213, 229, 246, 252, 254, 297, 299, 335, 341, 483, 498, 1647, 1664], "q = (1/2, 1/2, 1/2)": [48, 48, 67, 68, 76, 78, 93, 104, 112, 116, 123, 127, 140, 148, 151, 154, 171, 177, 180, 190, 192, 203, 211, 218, 223, 227, 255, 257, 303, 307, 313, 319, 468, 471, 1648, 1656], "q = (1/2, 0, 0)": [51, 55, 74, 78, 89, 92, 97, 104, 111, 112, 131, 132, 139, 146, 151, 152, 170, 172, 180, 186, 193, 200, 212, 213, 227, 234, 243, 251, 290, 298, 312, 331, 459, 463, 1648, 1659], "q = (1/2, 1/2, 0)": [52, 55, 64, 64, 76, 78, 87, 95, 109, 119, 125, 127, 140, 148, 149, 158, 167, 178, 184, 185, 193, 200, 211, 221, 224, 226, 255, 257, 305, 308, 313, 322, 468, 471, 1648, 1656], "q = (1/2, 0, 1/2)": [54, 56, 72, 77, 91, 93, 96, 106, 110, 113, 132, 132, 140, 146, 150, 154, 169, 172, 177, 188, 189, 207, 212, 213, 226, 235, 243, 251, 292, 295, 318, 320, 459, 462, 1648, 1660]}, "dispersion_cm-1": {"(ζ, 0, 0)": {"ζ = 0": [0, 0, 0, 65, 70, 72, 80, 91, 110, 120, 126, 133, 136, 146, 148, 153, 176, 178, 178, 188, 201, 211, 217, 218, 226, 235, 247, 258, 288, 313, 320, 345, 462, 467, 1654, 1660], "ζ = 1/4*": [28, 48, 65, 69, 71, 90, 92, 105, 107, 117, 125, 133, 137, 141, 144, 156, 173, 174, 182, 183, 195, 204, 213, 215, 230, 237, 243, 258, 283, 310, 316, 338, 460, 465, 1651, 1660], "ζ = 1/2": [51, 55, 74, 78, 89, 92, 97, 104, 111, 112, 131, 132, 139, 146, 151, 152, 170, 172, 180, 186, 193, 200, 212, 213, 227, 234, 243, 251, 290, 298, 312, 331, 459, 463, 1648, 1659]}, "(0, ζ, 0)": {"ζ = 0": [0, 0, 0, 65, 70, 72, 80, 91, 110, 120, 125, 133, 142, 146, 148, 153, 175, 178, 185, 188, 211, 211, 213, 217, 226, 235, 247, 258, 285, 312, 320, 352, 467, 524, 1654, 1660], "ζ = 1/4*": [19, 30, 35, 61, 69, 73, 77, 91, 98, 117, 123, 136, 143, 147, 147, 152, 172, 176, 184, 191, 200, 211, 214, 223, 228, 235, 246, 253, 295, 307, 328, 349, 477, 516, 1650, 1663], "ζ = 1/2": [34, 42, 56, 60, 60, 72, 75, 95, 99, 113, 122, 124, 142, 147, 147, 153, 168, 174, 182, 195, 196, 208, 214, 220, 229, 241, 245, 253, 303, 305, 332, 346, 492, 503, 1647, 1665]}, "(0, 0, ζ)": {"ζ = 0": [0, 0, 0, 65, 70, 72, 80, 91, 110, 120, 125, 133, 135, 145, 148, 153, 175, 178, 188, 190, 210, 211, 216, 217, 225, 235, 247, 250, 258, 312, 320, 337, 467, 467, 1654, 1669], "ζ = 1/4*": [7, 15, 26, 65, 68, 70, 84, 86, 111, 117, 128, 131, 137, 142, 148, 154, 175, 178, 188, 189, 209, 212, 216, 217, 225, 236, 246, 251, 258, 312, 323, 336, 467, 467, 1655, 1668], "ζ = 1/2": [11, 22, 39, 61, 64, 74, 81, 86, 112, 113, 127, 134, 137, 140, 152, 152, 174, 178, 189, 189, 208, 212, 215, 216, 225, 236, 246, 251, 258, 313, 327, 333, 467, 467, 1655, 1667]}}, "density_of_states": {"bin_width_cm-1": 100, "percent_of_modes": [21, 37, 23, 8, 5, 0, 0, 0, 0, 0, 0, 0, 0, 0, 0, 0, 6]}, "mean_frequency_cm-1": 268, "mean_frequency_by_element_cm-1": {"Ba": 104, "O": 438, "F": 208}, "debye_temperature_of_the_mean_frequency_K": 513, "widest_gap_cm-1": 1123, "branch_groups": [{"branches": 32, "range_cm-1": [0, 356], "kinetic_energy_percent": {"F": 55, "O": 26, "Ba": 19}}, {"branches": 2, "range_cm-1": [459, 524], "kinetic_energy_percent": {"O": 83, "F": 16}}, {"branches": 2, "range_cm-1": [1647, 1671], "kinetic_energy_percent": {"O": 100}}], "zero_point_energy_meV_per_atom": 49.8, "vibrational_free_energy_meV_per_atom": {"50 K": 49, "100 K": 45, "200 K": 27, "298 K": -1, "600 K": -126, "1000 K": -349}, "vibrational_entropy_J_per_K_mol_atoms": {"50 K": 3.9, "100 K": 11.0, "200 K": 23.0, "298 K": 31.3, "600 K": 47.2, "1000 K": 59.4}, "isochoric_heat_capacity_J_per_K_mol_atoms": {"50 K": 6.8, "100 K": 14.0, "200 K": 19.9, "298 K": 21.7, "600 K": 23.5, "1000 K": 24.3}, "isochoric_specific_heat_at_298_K_J_per_g_K": 0.576, "mean_on_site_force_constant_N_per_m": {"Ba": 120, "O": 476, "F": 56}, "rms_displacement_along_one_axis_at_298_K_Å": null, "rms_displacement_along_one_axis_at_0_K_Å": null, "rms_displacement_by_axis_at_298_K_Å": null}, "structure": {"cell": {"a": 4.084, "b": 6.411, "c": 7.7, "alpha": 89.3, "beta": 97.71, "gamma": 90.39}, "sites": [["Ba", "2i", 0.2233, 0.2492, 0.3898], ["O", "2i", 0.1256, 0.2523, 0.9365], ["O", "2i", 0.287, 0.302, 0.8294], ["F", "2i", 0.2298, 0.6477, 0.4196], ["F", "2i", 0.2982, 0.0037, 0.6754], ["F", "2i", 0.3312, 0.5888, 0.828]], "relaxed_in": "r²SCAN+rVV10", "starting_structure": "a calculated one from the Alexandria database"}, "ground_state": {"method": "r²SCAN+rVV10", "program": "dft", "energy_above_hull_meV_per_atom": 60, "magnetic_order": "antiferromagnetic"}, "notes_on_the_results": {"notes": ["No mode is imaginary at the wavevectors that were calculated. Between them the interpolation dips to 8i cm⁻¹ in a few modes, which is probably its own error.", "The mode of 11 cm⁻¹ at q = (0, 0, 1/2) is within the calculation's noise of zero, and so might be imaginary.", "The zone's boundary is listed only where a wave doubles the cell. The softest mode there has 62% of its kinetic energy on Ba, 25% on F and 13% on O, and moves the atoms mostly along b.", "The displacements are unsettled and may be far off, and the sums at 50 to 200 K are less sure than the rest, since they rest on the longest waves, which the interpolation makes too soft.", "The forces are those of its calculated antiferromagnetic order at 0 K."]}, "run_times": {"this_property": ["r²SCAN+rVV10 single point, 163 runs (spin-polarised): from 22 s (24 atoms, 64 k-points) to 2.0 min (48 atoms, 32 k-points) on 16 vCPUs, summing to 2.4 h.", "PBEsol single point (24 atoms, 24 k-points, spin-polarised): 20 s on 4 vCPUs (AMD EPYC).", "PBEsol relaxation, 3 runs (24 atoms, spin-polarised): from 8 s (24 k-points, 2 steps) to 26 s (24 k-points, 18 steps) on 16 vCPUs (AMD EPYC), summing to 51 s.", "PBEsol single point with band energies, 3 runs (24 atoms, 90 k-points, spin-polarised): from 15 s (bands at 30 k-points) to 33 s (bands at 108 k-points) on 16 vCPUs (AMD EPYC), summing to 68 s.", "PBEsol DFPT permittivity and Born charges with their ground state (24 atoms, 54 k-points, further k-points of its own for the field's response, spin-polarised): 50 s on 16 vCPUs (AMD EPYC).", "phonopy, phonon spectrum and thermal properties from given force constants (12 atoms): 6 s on 4 vCPUs (AMD EPYC).", "phonopy, phonon density of states from given force constants (12 atoms): 3 s on 4 vCPUs (AMD EPYC).", "phonopy, phonon dispersion from given force constants (12 atoms): 2 s on 4 vCPUs (AMD EPYC).", "Together these used 39 vCPU-hours."]}}